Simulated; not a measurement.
{"formula": "Ba3In2Sn7", "space_group": "R-3m", "property": "Bader charges", "method": {"name": "r²SCAN, with Bader's analysis of the density", "program": "our DFT code", "known_error": "In our tests on over 100 crystals, our DFT code's and VASP's mean charges of an element differed by 0.01 e in the median, and by about 0.3 e at most, in perchlorates, where our DFT code's match a calculation with all the electrons."}, "notes": ["Sites are numbered by element in the order of the structure's list, and are given only where an element's atoms differ by 0.05 e or more.", "A Bader charge is not an oxidation state: in a salt it's usually smaller, and in an alloy it also counts how the atoms share the space.", "Our own script averages the atoms' charges, and gives any maximum of the density on a bond between two like atoms of a non-metal or metalloid to those atoms.", "Electrons between the atoms, as in an electride, count as an atom's unless the density has a maximum there.", "The values leave out spin–orbit coupling.", "The remaining notes are on the crystal's structure and ground state.", "r²SCAN puts grey tin, the reference for Sn, about 0.1 eV per atom too far below white tin, the metal (against the real difference in Mehl et al., arXiv:2010.07168). So a metal's formation energy can be about 0.1 eV too high for each Sn atom, as our fit to measured intermetallics also finds, with a wide scatter. That changes its energy above the hull only where elemental Sn is a competing phase."], "values": {"mean_charges_e": {"Ba": 1.22, "In": -0.05, "Sn": -0.51}, "charges_of_unlike_sites_e": {"Ba1": 1.29, "Ba2": 1.19, "Sn1": -0.45, "Sn2": -0.52}, "mean_basin_volumes_Å3": {"Ba": 30.7, "In": 27.9, "Sn": 33.8}}, "structure": {"cell": {"a": 6.609, "c": 30.481}, "sites": [["Ba", "3a", 0, 0, 0], ["Ba", "6c", 0, 0, 0.1407], ["In", "6c", 0, 0, 0.3409], ["Sn", "3b", 0, 0, 0.5], ["Sn", "18h", 0.156, 0.844, 0.251]], "relaxed_in": "r²SCAN", "starting_structure": "a calculated one from the Alexandria database"}, "ground_state": {"method": "r²SCAN", "program": "our DFT code", "energy_above_hull_meV_per_atom": 132, "magnetic_order": "none"}, "run_times": {"this_property": ["Our DFT code, r²SCAN single point with Bader charges (12 atoms, 256 k-points): 36 s on 4 vCPUs (AMD EPYC)."]}}